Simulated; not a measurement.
{"title": "HF replacing CH₃ on (*O)₃Si(CH₃), on α-cristobalite SiO₂(101) with 4.9 single silanols per nm²", "sort": "exchange of an end group", "process": "chemical etching, by neutral molecules or atoms in a vacuum, with no ions, light or solvent", "equation": "(*O)₃Si(CH₃) + HF(g) → (*O)₃SiF + CH₄(g)", "notation": "A star marks an atom that is bound to the rest of the solid, a dot a dangling bond, and (g) one molecule or atom in the gas.", "surface": "α-cristobalite SiO₂(101) with 4.9 single silanols per nm². On the reacting Si atom, CH₃ took the place of OH.", "molecules": ["HF, hydrogen fluoride"], "series": [{"series": "A molecule breaks one of a surface atom's bonds (the proton's relay: none; the surface: α-cristobalite SiO₂(101) with 4.9 single silanols per nm²; the site: 1; the bond: to CH₃; the atom's end groups: (CH₃); the atom's bonds to the solid: 3)", "what_changes": "the etchant", "here": "HF"}, {"series": "A molecule breaks one of a surface atom's bonds (the etchant: HF; the surface: α-cristobalite SiO₂(101) with 4.9 single silanols per nm²; the site: 1; the bond: to CH₃; the atom's end groups: (CH₃); the atom's bonds to the solid: 3)", "what_changes": "the proton's relay", "here": "none"}, {"series": "A molecule breaks one of a surface atom's bonds (the etchant: HF; the proton's relay: none; the surface: α-cristobalite SiO₂(101) with 4.9 single silanols per nm²; the site: 1; the atom's bonds to the solid: 3; the kind of bond: an end group's)", "what_changes": "the atom's end groups", "here": "(CH₃), bond to CH₃"}, {"series": "A molecule breaks one of a surface atom's bonds (the etchant: HF; the proton's relay: none; the atom's end groups: (CH₃); the atom's bonds to the solid: 3; the kind of bond: an end group's)", "what_changes": "the surface and its site", "here": "α-cristobalite SiO₂(101) with 4.9 single silanols per nm²; site 1; (*O)₃Si(CH₃); bond to CH₃"}], "method": {"slab": "The slab was cut from the bulk crystal, with two sheets of tetrahedra. Its lowest layers are held at the bulk's places, and their cut bonds are capped with H. Its top was annealed with the learned potential PET-MAD-S 1.6, and r²SCAN+rVV10 then chose among several forms. For this record DFT relaxed all but the 40 held atoms of the slab's 114 (Si₃₂CH₁₈O₆₃), in a periodic cell of 12.86 by 12.86 Å at 99° (1.63 nm²) that is 22.5 Å high. The cell's sides and the held atoms' places were set beforehand, with our DFT code, another plane-wave PAW code.", "dft": "Plane-wave PAW DFT in VASP 6.6.1, with a cutoff of 500 eV, the Γ point alone, Gaussian smearing of 0.01 eV and a dipole correction. Each gas is one molecule in a box, at the same cutoff. The PAW datasets are VASP's C_GW_new, F_GW_new, H_GW, O_GW_new and Si, whose projectors are applied in real space on slabs. Structures were converged on r²SCAN+rVV10's own forces, to 0.03 eV/Å unless a doubt says otherwise, by our optimiser, in which a learned potential only chooses the next point. Each energy is then a single point from a fresh start, with its total moment held at a whole number. Where a closed shell on a slab had orbitals that polarise easily, or a narrow gap, a start with opposed moments was tried too, and a triplet if that won, if the gap was narrow or, in r²SCAN+rVV10, if one atom had filled and empty levels close together. A molecule with a small gap was tried at other total moments. Other methods began from r²SCAN+rVV10's moments, and on a slab kept an open shell's total. The lowest state is given, and that search can miss a lower one. The values in HSE06-D3(BJ), rev-vdW-DF2 and RPBE are such single points on r²SCAN+rVV10's structures, and not those methods' own minima or saddles. RPBE has no dispersion term, so can put a state that dispersion binds, as it does a large adsorbed molecule, far too high. The values on a finer k-mesh are single points on the same structures. Short launches in RPBE start each run, seed its spins, and print the charges of r²SCAN+rVV10's orbitals, which they then hold still. Their energies and forces, of which VASP can warn, aren't used. HSE06's exact exchange is on VASP's coarser grid (PRECFOCK = Fast), which by an estimate puts about 1% of such cases off by 0.02 to 0.05 eV, or over 10% of a small value.", "search": "Paths were searched with the potential PET-MAD (PET-MAD-S 1.6, learned from r²SCAN without spin), with D3(BJ) added. From 1 choice of reacting atoms it relaxed 183 poses with the bonds half made, tried to climb from 12 of them to saddles, and drove the bonds from 16 other starts, and found 25 paths, repeats included. 6 of the lowest paths were then tried in DFT. The record gives one that runs downhill from the gas if there is one, and otherwise the lowest, preferring those without side reactions. Each saddle has a negative curvature in DFT, and was followed down on both sides. A lower path, or another reaction altogether, may exist. Any barrier between the gas and the path's start wasn't searched for in DFT. Beside those counts, a second search from 26 new starts, with another learned potential, offered DFT two further paths. The lowest product was also sought by a second search, from new starts.", "clusters": "A value “on a cluster” is the slab's in HSE06-D3(BJ), plus the named method's less HSE06-D3(BJ)'s on CH7FO3Si, which is cut from each structure around the reacting atoms, with H on its 3 cut bonds. A gas is its own cluster. Those runs are PySCF's, all-electron and scalar-relativistic (X2C), with density fitting and no counterpoise correction. The functionals are in x2c-TZVPPall with added diffuse functions, and the VV10 and rVV10 terms are evaluated on densities that were converged without them. CCSD(T) is on restricted Hartree–Fock orbitals in x2c-TZVPPall, with a frozen core, and without the empty natural orbitals that MP2 and HSE06 hardly fill. MP2 adds those orbitals and the step to x2c-QZVPPall with diffuse functions, without extrapolating. Whatever the cluster leaves out, such as most of a molecule's binding by dispersion, stays the hybrid's. As a test of the cut, the change from r²SCAN+rVV10 to HSE06-D3(BJ) in the barrier differs by 0.02 eV between cluster and slab, or 1% of that value. In six steps of deposition, ωB97M-V's values on a cluster lay a mean 0.07 eV (6%) from its values on the whole slab in our DFT code, mostly binding more, and 0.19 eV (25%) for one adsorption.", "zero_point_terms": "They are harmonic, from the vibrations of 10 atoms at and around the reacting bonds, with all the others held. DFT's are from central differences of 0.03 Å, which soften the turning of an X–H, so that a free H₂'s or HF's reads up to about 200i cm⁻¹. "}, "known_errors": ["Where 17 saddles from the same search were set against experiments, mostly for small molecules on silicon and metals, r²SCAN+rVV10's energy from the gas was off by 0.38 eV on average (70% of their mean size), and too low in 16. Against seven measured activation energies of eliminations from silanes, halodisilanes and germanes in the gas, r²SCAN+rVV10 with zero-point terms was off by 0.18 eV on average (8%), and missed our mark on the changes between like reactions (0.28 eV off, or about 100% of their mean size). On those molecules ωB97M-V (7%) and CCSD(T) (5%) met our marks. The highest step of one atom's removal didn't predict the measured activation energies of eight whole etches of Si and SiO₂, and missed our mark. Three of those, all by halogens or their atoms, had a stage for which no path to a stable product was found, and the other five were off by 0.8 eV on average (about 80%). These checks, and any counts of repeated searches, are from calculations in our DFT code, another code. The quickest 26 of 28 steps that were searched afresh in both codes had the same sort of outcome, though in one a search found only a part of the path. Their r²SCAN+rVV10 barriers and other energies differed by a mean 0.018 eV (under 2%), and by at most 0.05 eV but for two reaction energies (0.13 and 0.28 eV), whose searches probably found different products. The other 2 weren't compared.", "In a random 44 steps with a whole barrier, a harder search from another seed moved that by a mean 0.04 eV (3%), and lowered no highest saddle by over 0.05 eV, but in two it found only a barrier 0.3 or 0.5 eV (5 or 48%) higher. Of eight with a partial or stray path, it lowered one by 1.05 eV (75% of those barriers' mean). Of 11 with no barrier, it gave a saddle in one. ", "Energies are electronic ones, extrapolated to no smearing, with no zero-point, thermal or entropy terms and no spin–orbit coupling. They hold for this slab and coverage, and the slab's size wasn't varied for this case."], "reacting_bonds": {"mechanism_searched": "The reacting Si atom gains F, and the C atom from which it parts gains H.", "site_and_mechanism": "directly", "bonds_to_form": ["Si81–F115", "C111–H116"], "bonds_to_break": ["F115–H116", "Si81–C111"]}, "outcome": "One saddle was found on the path.", "values": [{"quantity": "barrier", "definition": "The energy of the saddle less that of the path's start.", "eV": {"r²SCAN+rVV10": 2.1, "CCSD(T) on a cluster": 2.42, "HSE06-D3(BJ)": 2.23, "rev-vdW-DF2": 2.06, "RPBE": 2.18, "ωB97M-V on a cluster": 2.28, "r²SCAN+rVV10 on a finer k-mesh": 2.09}, "agreement": "The slab's 3 methods with dispersion span 0.17 eV, or 8% of r²SCAN+rVV10's value.", "zero_point_term_to_add_eV": {"r²SCAN+rVV10": -0.09}}, {"quantity": "saddle's energy from the gas", "definition": "The energy of the saddle less that of the reactants apart. It's negative where the saddle lies below the gas's level.", "eV": {"r²SCAN+rVV10": 1.47, "CCSD(T) on a cluster": 1.84, "HSE06-D3(BJ)": 1.65, "rev-vdW-DF2": 1.49, "RPBE": 1.88, "ωB97M-V on a cluster": 1.69, "r²SCAN+rVV10 on a finer k-mesh": 1.47}, "agreement": "The slab's 3 methods with dispersion agree on the sign, and span 0.18 eV, or 12% of r²SCAN+rVV10's value. RPBE, without dispersion, has the same sign as r²SCAN+rVV10.", "zero_point_term_to_add_eV": {"r²SCAN+rVV10": 0.0}}, {"quantity": "reverse barrier", "definition": "The energy of the saddle less that of the path's end.", "eV": {"r²SCAN+rVV10": 2.96, "CCSD(T) on a cluster": 3.33, "HSE06-D3(BJ)": 3.02, "rev-vdW-DF2": 2.83, "RPBE": 3.25, "ωB97M-V on a cluster": 3.12, "r²SCAN+rVV10 on a finer k-mesh": 2.96}, "agreement": "The slab's 3 methods with dispersion span 0.19 eV, or 6% of r²SCAN+rVV10's value.", "zero_point_term_to_add_eV": {"r²SCAN+rVV10": -0.06}}, {"quantity": "adsorption energy", "definition": "The energy of the path's start less that of the reactants apart. It's negative where the gas binds, before it reacts. Only places near the reacting sites were searched.", "eV": {"r²SCAN+rVV10": -0.63, "CCSD(T) on a cluster": -0.58, "HSE06-D3(BJ)": -0.59, "rev-vdW-DF2": -0.57, "RPBE": -0.3, "ωB97M-V on a cluster": -0.6, "r²SCAN+rVV10 on a finer k-mesh": -0.63}, "agreement": "The slab's 3 methods with dispersion agree on the sign, and span 0.06 eV, or 10% of r²SCAN+rVV10's value. RPBE, without dispersion, has the same sign as r²SCAN+rVV10.", "zero_point_term_to_add_eV": {"r²SCAN+rVV10": 0.09}}, {"quantity": "reaction energy", "definition": "The energy of the products apart less that of the reactants apart. It's negative where the step releases energy. The surface after was relaxed from this path's end, and may not be in its lowest form.", "eV": {"r²SCAN+rVV10": -1.41, "CCSD(T) on a cluster": -1.4, "HSE06-D3(BJ)": -1.28, "rev-vdW-DF2": -1.26, "RPBE": -1.42, "ωB97M-V on a cluster": -1.35, "r²SCAN+rVV10 on a finer k-mesh": -1.41}, "agreement": "The slab's 3 methods with dispersion agree on the sign, and span 0.15 eV, or 11% of r²SCAN+rVV10's value. RPBE, without dispersion, has the same sign as r²SCAN+rVV10.", "zero_point_term_to_add_eV": {"r²SCAN+rVV10": 0.05}}, {"quantity": "reaction energy to the lowest product found", "definition": "The same equation's energy, to the lowest product of a separate search over sites and conformers, which a learned potential proposed and DFT relaxed. No path to that product was calculated. This case's series take this value. Its route or site: directly. In it Si81 is bonded to F115, O85, O57 and O78; F115 is bonded to Si81.", "eV": {"r²SCAN+rVV10": -1.51, "HSE06-D3(BJ)": -1.37, "rev-vdW-DF2": -1.37, "RPBE": -1.49, "r²SCAN+rVV10 on a finer k-mesh": -1.51}, "agreement": "The slab's 3 methods with dispersion agree on the sign, and span 0.14 eV, or 9% of r²SCAN+rVV10's value. RPBE, without dispersion, has the same sign as r²SCAN+rVV10."}, {"quantity": "reaction energy before anything leaves", "definition": "The energy of the path's end less that of the reactants apart.", "eV": {"r²SCAN+rVV10": -1.49, "CCSD(T) on a cluster": -1.49, "HSE06-D3(BJ)": -1.37, "rev-vdW-DF2": -1.34, "RPBE": -1.37, "ωB97M-V on a cluster": -1.43, "r²SCAN+rVV10 on a finer k-mesh": -1.49}, "agreement": "The slab's 3 methods with dispersion agree on the sign, and span 0.15 eV, or 10% of r²SCAN+rVV10's value. RPBE, without dispersion, has the same sign as r²SCAN+rVV10.", "zero_point_term_to_add_eV": {"r²SCAN+rVV10": 0.05}}, {"quantity": "desorption energy of what leaves", "definition": "The energy of the products apart less that of the path's end. It includes the surface's relaxation afterwards, and no barrier to it was searched for.", "eV": {"r²SCAN+rVV10": 0.08, "CCSD(T) on a cluster": 0.09, "HSE06-D3(BJ)": 0.09, "rev-vdW-DF2": 0.07, "RPBE": -0.05, "ωB97M-V on a cluster": 0.09, "r²SCAN+rVV10 on a finer k-mesh": 0.08}, "agreement": "The slab's 3 methods with dispersion agree on the sign, and span 0.02 eV. RPBE, without dispersion, has the opposite sign to r²SCAN+rVV10.", "zero_point_term_to_add_eV": {"r²SCAN+rVV10": 0.0}}], "rate_constants": {"about": "log₁₀ of rates in s⁻¹ over one saddle at one site, by harmonic transition-state theory. Each takes its method's energies, and r²SCAN+rVV10's quantum vibrations of the atoms that the zero-point terms cover, with those under 50 cm⁻¹ raised to that. The spread is that of the methods with dispersion. It isn't the whole error, since tunnelling, other paths, anharmonic motion and the other atoms' entropy are left out. None is given where a barrier is too low for the theory, or from a molecule that the method binds by under 3kT. They haven't been checked against measurements, and aren't rates of growth or etching.", "tables": [{"of": "From the gas over the saddle. It's for a free site and an ideal gas at 1 Torr, and holds while adsorbed molecules mostly desorb again. None is given where they would mostly fill the site.", "rates": [{"celsius": 25, "log10_per_second": {"r²SCAN+rVV10": -22.0, "CCSD(T) on a cluster": -28.4, "HSE06-D3(BJ)": -25.1, "rev-vdW-DF2": -22.5, "RPBE": -29.0, "ωB97M-V on a cluster": -25.7}, "spread_in_decades": 6.4}, {"celsius": 250, "log10_per_second": {"r²SCAN+rVV10": -11.6, "CCSD(T) on a cluster": -15.2, "HSE06-D3(BJ)": -13.3, "rev-vdW-DF2": -11.8, "RPBE": -15.6, "ωB97M-V on a cluster": -13.7}, "spread_in_decades": 3.6}, {"celsius": 600, "log10_per_second": {"r²SCAN+rVV10": -6.0, "CCSD(T) on a cluster": -8.1, "HSE06-D3(BJ)": -7.0, "rev-vdW-DF2": -6.1, "RPBE": -8.4, "ωB97M-V on a cluster": -7.2}, "spread_in_decades": 2.1}]}, {"of": "From the path's start over the saddle. The molecule can desorb instead, so this doesn't rank gases by how readily they react.", "rates": [{"celsius": 25, "log10_per_second": {"r²SCAN+rVV10": -21.5, "CCSD(T) on a cluster": -27.0, "HSE06-D3(BJ)": -23.8, "rev-vdW-DF2": -21.0, "RPBE": -22.9, "ωB97M-V on a cluster": -24.7}, "spread_in_decades": 6.0}, {"celsius": 250, "log10_per_second": {"r²SCAN+rVV10": -6.9, "CCSD(T) on a cluster": -10.0, "HSE06-D3(BJ)": -8.2, "rev-vdW-DF2": -6.6, "RPBE": -7.7, "ωB97M-V on a cluster": -8.7}, "spread_in_decades": 3.4}, {"celsius": 600, "log10_per_second": {"r²SCAN+rVV10": 0.9, "CCSD(T) on a cluster": -1.0, "HSE06-D3(BJ)": 0.1, "rev-vdW-DF2": 1.1, "RPBE": null, "ωB97M-V on a cluster": -0.2}, "spread_in_decades": 2.1}]}, {"of": "Backwards from the path's end over the saddle. The molecule can desorb instead, so this doesn't rank gases by how readily they react.", "rates": [{"celsius": 25, "log10_per_second": {"r²SCAN+rVV10": null, "CCSD(T) on a cluster": -45.6, "HSE06-D3(BJ)": -40.3, "rev-vdW-DF2": null, "RPBE": null, "ωB97M-V on a cluster": -42.0}}]}]}, "states": {"about": "All of these are r²SCAN+rVV10's, unless a key names another method. An atom's number is its place in the cell, and a bonded neighbour is any atom within about 1.3 times the sum of the covalent radii, which at a saddle can be a mere contact. Energies count from the surface before the step, with any arriving gas far away. An imaginary wavenumber is from DFT's curvature along a direction that the optimiser's model gave, so its size is roughly a lower limit. Stiff vibrations are the harmonic ones above 1300 cm⁻¹, of the atoms around the reacting bonds alone. A slab's gap and edges are those of the whole thin slab at its k-points, surface states and underside included, so they aren't the material's own. Where a molecule has no bound empty level, its LUMO is a state of its box. The dipole is the whole cell's, and is positive where its positive end is on top. Bader's charges are from VASP's smooth valence density, in basins that critic2 found, and in tests lay up to 0.23 e from those of our DFT code (about 6% of Si's, and 10% of H's). ", "in_order": [{"state": "the surface before the step", "is": "a minimum", "lengths_Å": {"Si81–C111": 1.83}, "stiff_vibrations_per_cm": [1433, 1441, 3029, 3111, 3119], "bonded_neighbours_Å": {"Si81": "O85 1.63, O78 1.63, O57 1.64, C111 1.83", "C111": "H113 1.09, H112 1.09, H114 1.09, Si81 1.83"}, "bader_charges_e": {"Si81": 3.14, "C111": -0.77}, "gap_eV": {"r²SCAN+rVV10": 6.63, "HSE06-D3(BJ)": 7.56}, "band_edges_from_the_vacuum_eV": {"r²SCAN+rVV10": {"highest_filled": -7.98, "lowest_empty": -1.35}, "HSE06-D3(BJ)": {"highest_filled": -8.83, "lowest_empty": -1.27}}, "dipole_e_Å": 0.15}, {"state": "the arriving gas", "is": "a molecule of HF", "lengths_Å": {"F115–H116": 0.92}, "stiff_vibrations_per_cm": [4055], "bonded_neighbours_Å": {"F115": "H116 0.92", "H116": "F115 0.92"}, "bader_charges_e": {"F115": -0.77, "H116": 0.77}, "homo_lumo_gap_eV": {"r²SCAN+rVV10": 9.72, "HSE06-D3(BJ)": 10.73}}, {"state": "the path's start", "is": "a minimum", "energy_eV": -0.63, "lengths_Å": {"Si81–F115": 3.82, "C111–H116": 3.15, "F115–H116": 0.96, "Si81–C111": 1.83}, "stiff_vibrations_per_cm": [1435, 1438, 3031, 3109, 3127, 3172], "bonded_neighbours_Å": {"Si81": "O85 1.63, O78 1.63, O57 1.64, C111 1.83", "C111": "H114 1.09, H112 1.09, H113 1.09, Si81 1.83", "F115": "H116 0.96", "H116": "F115 0.96"}, "bader_charges_e": {"Si81": 3.13, "C111": -0.67, "F115": -0.8, "H116": 0.77, "sum over the atoms from the gas": -0.03}, "gap_eV": {"r²SCAN+rVV10": 6.62, "HSE06-D3(BJ)": 7.56}, "dipole_e_Å": -0.02}, {"state": "the saddle", "is": "a saddle", "energy_eV": 1.47, "lengths_Å": {"Si81–F115": 1.93, "C111–H116": 1.27, "F115–H116": 1.26, "Si81–C111": 2.07}, "angles_deg": {"H116–F115–Si81": 65, "C111–Si81–F115": 77, "F115–H116–C111": 159, "Si81–C111–H116": 59}, "imaginary_wavenumber_per_cm": 696, "stiff_vibrations_per_cm": [1407, 1423, 1676, 3000, 3105, 3178], "bonded_neighbours_Å": {"Si81": "O85 1.62, O78 1.62, O57 1.68, H116 1.79, F115 1.93, C111 2.07", "C111": "H112 1.09, H113 1.09, H114 1.10, H116 1.27, Si81 2.07", "F115": "H116 1.26, Si81 1.93", "H116": "F115 1.26, C111 1.27, Si81 1.79"}, "bader_charges_e": {"Si81": 3.2, "C111": -0.78, "F115": -0.8, "H116": 0.45}, "gap_eV": {"r²SCAN+rVV10": 6.51, "HSE06-D3(BJ)": 7.54}, "dipole_e_Å": 0.16}, {"state": "the path's end", "is": "a minimum", "energy_eV": -1.49, "lengths_Å": {"Si81–F115": 1.57, "C111–H116": 1.09, "F115–H116": 2.93, "Si81–C111": 4.67}, "bonded_neighbours_Å": {"Si81": "F115 1.57, O85 1.61, O57 1.61, O78 1.61", "C111": "H112 1.09, H113 1.09, H116 1.09, H114 1.09", "F115": "Si81 1.57", "H116": "C111 1.09"}, "bader_charges_e": {"Si81": 3.26, "C111": 0.01, "F115": -0.84, "H116": 0.01}, "gap_eV": {"r²SCAN+rVV10": 6.61, "HSE06-D3(BJ)": 7.64}, "dipole_e_Å": -0.1}, {"state": "the surface after the step", "is": "a minimum", "lengths_Å": {"Si81–F115": 1.57}, "bonded_neighbours_Å": {"Si81": "F115 1.57, O85 1.61, O57 1.61, O78 1.61", "F115": "Si81 1.57"}, "bader_charges_e": {"Si81": 3.26, "F115": -0.84}, "gap_eV": {"r²SCAN+rVV10": 6.61, "HSE06-D3(BJ)": 7.67}, "band_edges_from_the_vacuum_eV": {"r²SCAN+rVV10": {"highest_filled": -8.18, "lowest_empty": -1.57}, "HSE06-D3(BJ)": {"highest_filled": -9.1, "lowest_empty": -1.44}}, "dipole_e_Å": -0.07}, {"state": "the leaving gas", "is": "a molecule of CH₄", "lengths_Å": {"C111–H116": 1.09}, "bonded_neighbours_Å": {"C111": "H116 1.09, H112 1.09, H113 1.09, H114 1.09", "H116": "C111 1.09"}, "bader_charges_e": {"C111": 0.04, "H116": 0.0}, "homo_lumo_gap_eV": {"r²SCAN+rVV10": 9.67, "HSE06-D3(BJ)": 10.15}}]}, "structures": {"about": "Positions in Å of the reacting groups and the atoms that hold them, with the vacuum along +z. The minima and saddles are r²SCAN+rVV10's. The slab is periodic in its plane, so two bonded atoms may be printed a cell apart.", "the path's start": "O57 5.30 11.20 11.65; O78 3.78 13.15 12.44; Si81 5.12 12.31 12.84; O85 6.38 13.34 12.85; C111 4.99 11.52 14.48; H112 4.21 10.75 14.49; H113 5.93 11.03 14.73; H114 4.77 12.26 15.26; F115 2.27 12.94 15.29; H116 1.93 12.23 14.73", "the saddle": "O57 5.31 11.23 11.78; O78 3.67 13.04 12.41; Si81 5.06 12.40 12.95; O85 6.43 13.27 12.85; C111 5.00 10.94 14.41; H112 4.23 10.30 13.97; H113 6.00 10.54 14.27; H114 4.81 10.90 15.50; F115 4.68 13.40 14.55; H116 4.80 12.16 14.71", "the path's end": "O57 5.29 11.14 11.67; O78 3.74 13.11 12.42; Si81 5.10 12.31 12.77; O85 6.35 13.32 12.83; C111 3.34 9.98 16.41; H112 3.06 9.49 15.48; H113 4.41 9.89 16.55; H114 2.81 9.51 17.24; F115 4.95 11.69 14.20; H116 3.07 11.03 16.35"}, "run_times": ["relaxations with the learned potential PET-MAD and D3(BJ) (114 atoms): 119 s on 8 vCPUs (AMD EPYC).", "search for the step's paths with the learned potential PET-MAD and D3(BJ) (116 atoms): 3,761 s on 16 vCPUs (AMD EPYC).", "starts for a second search with the learned potential PET-MAD and D3(BJ) (116 atoms): 420 s on 8 vCPUs (AMD EPYC).", "searches for saddles and their ends with a learned potential, and not DFT (116 atoms): 81 s on one shared H100.", "single points on a second search's paths with the learned potential PET-MAD and D3(BJ) (116 atoms): 158 s on 4 vCPUs (AMD EPYC).", "search for the lowest product with the learned potential PET-MAD and D3(BJ) (116 atoms): 289 s on 16 vCPUs (Intel Xeon).", "first guesses at the step's saddles with the learned potential PET-MAD and D3(BJ) (116 atoms): 250 s on 16 vCPUs (Intel Xeon).", "relaxations with a learned potential, and not DFT (111 atoms): 27 s on one shared H100.", "checks of the proposed structures with the learned potential PET-MAD and D3(BJ) (116 atoms): 107 s on 8 vCPUs (AMD EPYC).", "single points of a molecule or a capped cluster in HSE06-D3(BJ), ωB97M-V, r²SCAN+rVV10, in a triple-zeta basis, in PySCF, 7 runs (2 to 13 atoms): 10 to 65 s each on 8 vCPUs (AMD EPYC).", "CCSD(T) of a molecule or a capped cluster in a triple-zeta basis, with MP2 in a quadruple-zeta one, in PySCF, 7 runs (2 to 13 atoms): 9 to 141 s each on 8 vCPUs (AMD EPYC)."]}